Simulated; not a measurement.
{"title": "Ligand's removal by a hydrogen atom, on α-cristobalite SiO₂(101) with 4.9 single silanols per nm²: first Sb(OEt)₃ binds at O–H and loses OEt as EtOH; and in this step an H atom takes the grafted group's OEt, as EtOH", "sort": "ligand's removal by a hydrogen atom", "process": "Steps of this sort occur in a plasma's half-cycle of atomic layer deposition. These molecules and this surface are one of many combinations that were calculated for comparison, and need not be a working process.", "equation": "O–Sb(OEt)₂* + H → O–Sb(OEt)* + EtOH", "notation": "A star marks what is bound to the surface. The atoms before a grafted atom count the surface's hydrogens that its ligands have taken, and it may be bonded to more. OEt is ethoxo.", "surface": "α-cristobalite SiO₂(101) with 4.9 single silanols per nm², carrying the product of O–H* + Sb(OEt)₃ → O–Sb(OEt)₂* + EtOH. Its Sb atom is bonded to one O of the face's own", "molecules": ["Sb(OEt)₃, triethoxoantimony", "H, hydrogen atom", "EtOH, ethanol"], "series": [{"series": "on α-cristobalite SiO₂(101) with 4.9 single silanols per nm²: first M(OEt)₃ binds at O–H and loses OEt as EtOH; and in this step an H atom takes the grafted group's OEt, as EtOH", "what_changes": "the central atom M", "here": "Sb"}, {"series": "on α-cristobalite SiO₂(101) with 4.9 single silanols per nm²: first SbL₃ binds at O–H and loses L as HL; and in this step an H atom takes the grafted group's L, as HL", "what_changes": "the ligand L", "here": "OEt"}], "method": {"slab": "The slab was cut from the bulk crystal, with two sheets of tetrahedra. Its lowest layers are held at the bulk's places, and their cut bonds are capped with H. Its top was annealed with the learned potential PET-MAD-S 1.6, and r²SCAN+rVV10 then chose among several forms. The cell has r²SCAN+rVV10's own lattice constants. For this record DFT relaxed all but the 40 held atoms of the slab's 128 (Si₃₂SbC₄H₂₅O₆₆), in a periodic cell of 12.86 by 12.86 Å at 99° (1.63 nm²) that is 25 Å high.", "dft": "Plane-wave PAW DFT in our DFT code, with a cutoff of 540 eV (around which the plane waves fade out), the Γ point alone, Gaussian smearing of 0.01 eV and a dipole correction. Each gas is one molecule in a box, at the same cutoff. Structures were converged on r²SCAN+rVV10's own forces, to 0.03 eV/Å unless a doubt says otherwise, by our optimiser, in which a learned potential only chooses the next point. Each energy is then a single point with a search for lower electronic states, magnetic ones included. The values in HSE06-D3(BJ), rev-vdW-DF2, RPBE and ωB97M-V are such single points on r²SCAN+rVV10's structures, and not those methods' own minima or saddles. RPBE has no dispersion term, so can put a state that dispersion binds, as it does a large adsorbed molecule, far too high.", "search": "The radical was set down by rule at the 2 most open sites, and the path was sought in DFT from there. A wider search, with a learned potential, gave no path that DFT followed without other bonds changing. Each saddle has a negative curvature in DFT, and was followed down on both sides. Another path, or another reaction altogether, may exist.", "clusters": "A value “on a cluster” is the slab's in ωB97M-V, plus the named method's less ωB97M-V's on C2H8O3Sb, which is cut from each structure around the reacting atoms, with H on its 2 cut bonds. A gas is its own cluster. Those runs are our DFT code's, all-electron and scalar-relativistic, with the functionals in x2c-TZVPPall with added diffuse functions, and with no counterpoise correction. CCSD(T) is on restricted Hartree–Fock orbitals, with a frozen core and frozen natural orbitals, in x2c-TZVPPall, and MP2 adds the step to x2c-QZVPPall with diffuse functions, without extrapolating. Whatever the cluster leaves out, such as most of a molecule's binding by dispersion, stays the hybrid's. As a test of the cut, the change from r²SCAN+rVV10 to ωB97M-V in the barrier differs by 0.05 eV between cluster and slab, or 11% of that value.", "zero_point_terms": "They are harmonic, from the vibrations of 12 atoms at and around the reacting bonds, with all the others held. Each is for r²SCAN+rVV10's own states, and needn't suit a method whose value is between others.", "warnings": "The optimiser's points go through the program's interface for dynamics, which can warn of a trajectory's energy whenever the search jumps to an unrelated structure. A real change of electronic state at a given structure shows against its single point, and is then listed as a doubt."}, "known_errors": ["This sort of step hasn't been checked against measurements. Where 17 of our saddles' energies from the gas were set against experiments, mostly for small molecules on silicon and metals, r²SCAN+rVV10 was off by 0.38 eV on average (70% of their mean size), and too low in 16. On the same structures the error was 0.30 eV (55%) in rev-vdW-DF2, 0.28 eV (51%) in RPBE.", "On our structures, mostly of non-metals, VASP's single points repeated 133 of r²SCAN+rVV10's barriers to 0.008 eV on average (1% of their mean size), and 159 reaction energies to 0.012 eV (1%). A finer k-mesh moved such values by under 0.01 eV on average (under 1%), and by 0.17 eV at most.", "Energies are electronic ones, extrapolated to no smearing, with no zero-point, thermal or entropy terms and no spin–orbit coupling. They hold for this slab and coverage, and the slab's size wasn't varied for this case."], "doubts": ["Some of these results are doubtful; see the notes after them."], "reacting_bonds": {"site_and_mechanism": "at the ligand's O", "bonds_to_form": ["H129–O115"], "bonds_free_to_break_or_stay": ["Sb112–O115"]}, "outcome": "One saddle was found on the path. The path's largest rise is from the path's end to the products apart.", "values": [{"quantity": "barrier"}, {"quantity": "saddle's energy from the gas"}, {"quantity": "reverse barrier"}, {"quantity": "largest rise", "definition": "Each method's own largest rise from one state to a later one, between the reactants and the products, among the states that it calculated. In r²SCAN+rVV10 it's from the path's end to the products apart.", "eV": {"r²SCAN+rVV10": 0.86, "CCSD(T) on a cluster": 0.82, "HSE06-D3(BJ)": 0.84, "rev-vdW-DF2": 0.82, "RPBE": 0.39, "ωB97M-V": 0.81}, "agreement": "The slab's 4 methods with dispersion span 0.05 eV, or 6% of r²SCAN+rVV10's value.", "zero_point_term_to_add_eV": {"r²SCAN+rVV10": -0.07}}, {"quantity": "adsorption energy", "definition": "The energy of the path's start less that of the reactants apart. It's negative where the gas binds, before it reacts. That state is only where the aimed path led.", "eV": {"r²SCAN+rVV10": -0.07, "CCSD(T) on a cluster": 0.0, "HSE06-D3(BJ)": -0.02, "rev-vdW-DF2": -0.06, "RPBE": 0.07, "ωB97M-V": 0.04}, "agreement": "The slab's 4 methods with dispersion disagree on the sign, and span 0.11 eV. RPBE, without dispersion, has the opposite sign to r²SCAN+rVV10.", "zero_point_term_to_add_eV": {"r²SCAN+rVV10": 0.03}}, {"quantity": "reaction energy", "definition": "The energy of the products apart less that of the reactants apart. It's negative where the step releases energy. The surface after was relaxed from this path's end, and may not be in its lowest form.", "eV": {"r²SCAN+rVV10": -0.72, "CCSD(T) on a cluster": -0.75, "HSE06-D3(BJ)": -0.79, "rev-vdW-DF2": -0.88, "RPBE": -1.47, "ωB97M-V": -0.8}, "agreement": "The slab's 4 methods with dispersion agree on the sign, and span 0.16 eV, or 22% of r²SCAN+rVV10's value. RPBE, without dispersion, has the same sign as r²SCAN+rVV10.", "zero_point_term_to_add_eV": {"r²SCAN+rVV10": 0.24}}, {"quantity": "reaction energy to the lowest product found", "definition": "The same equation's energy, to the lowest product of a separate search over sites and conformers, which a learned potential proposed and DFT relaxed. No path to that product was calculated. This case's series take this value. Its route or site, before it relaxed: at the ligand's O. In it Sb112 is bonded to O123 and O98. It's the lower of the two in r²SCAN+rVV10, but in RPBE the product of the plain reaction energy lies lower.", "eV": {"r²SCAN+rVV10": -0.79, "HSE06-D3(BJ)": -0.86, "rev-vdW-DF2": -0.95, "RPBE": -1.41, "ωB97M-V": -0.88}, "agreement": "The slab's 4 methods with dispersion agree on the sign, and span 0.16 eV, or 20% of r²SCAN+rVV10's value. RPBE, without dispersion, has the same sign as r²SCAN+rVV10."}, {"quantity": "reaction energy before anything leaves", "definition": "The energy of the path's end less that of the reactants apart.", "eV": {"r²SCAN+rVV10": -1.58, "CCSD(T) on a cluster": -1.57, "HSE06-D3(BJ)": -1.63, "rev-vdW-DF2": -1.7, "RPBE": -1.65, "ωB97M-V": -1.61}, "agreement": "The slab's 4 methods with dispersion agree on the sign, and span 0.12 eV, or 8% of r²SCAN+rVV10's value. RPBE, without dispersion, has the same sign as r²SCAN+rVV10.", "zero_point_term_to_add_eV": {"r²SCAN+rVV10": 0.31}}, {"quantity": "desorption energy of what leaves", "definition": "The energy of the products apart less that of the path's end. It includes the surface's relaxation afterwards, and no barrier to it was searched for.", "eV": {"r²SCAN+rVV10": 0.86, "CCSD(T) on a cluster": 0.82, "HSE06-D3(BJ)": 0.84, "rev-vdW-DF2": 0.82, "RPBE": 0.19, "ωB97M-V": 0.81}, "agreement": "The slab's 4 methods with dispersion agree on the sign, and span 0.05 eV, or 6% of r²SCAN+rVV10's value. RPBE, without dispersion, has the same sign as r²SCAN+rVV10.", "zero_point_term_to_add_eV": {"r²SCAN+rVV10": -0.07}}], "states": {"about": "All of these are r²SCAN+rVV10's, unless a key names another method. An atom's number is its place in the cell, and a bonded neighbour is any atom within about 1.3 times the sum of the covalent radii, which at a saddle can be a mere contact. Energies count from the surface before the step, with any arriving gas far away. An imaginary wavenumber is from DFT's curvature along a direction that the optimiser's model gave, so its size is a lower limit. Atoms' moments are Hirshfeld's. A slab's gap and edges are those of the whole thin slab at its k-points, surface states and underside included, so they aren't the material's own. Where a molecule has no bound empty level, its LUMO is a state of its box. The dipole is the whole cell's, and is positive where its positive end is on top.", "in_order": [{"state": "the surface before the step", "is": "a minimum", "lengths_Å": {"Sb112–O115": 1.98}, "bonded_neighbours_Å": {"Sb112": "O123 1.94, O98 1.95, O115 1.98", "O115": "C114 1.44, Sb112 1.98"}, "bader_charges_e": {"Sb112": 1.97, "O115": -1.19}, "gap_eV": {"r²SCAN+rVV10": 5.04, "HSE06-D3(BJ)": 6.09}, "band_edges_from_the_vacuum_eV": {"r²SCAN+rVV10": {"highest_filled": -6.73, "lowest_empty": -1.69}, "HSE06-D3(BJ)": {"highest_filled": -7.54, "lowest_empty": -1.44}}, "dipole_e_Å": 0.18}, {"state": "the arriving gas", "is": "an atom of H", "bonded_neighbours_Å": {"H129": "none"}, "bader_charges_e": {"H129": 0.0}, "moments_muB": {"molecule": 1.0, "H129": 1.0}}, {"state": "the path's start", "is": "a minimum", "energy_eV": -0.07, "lengths_Å": {"H129–O115": 2.86, "Sb112–O115": 1.98}, "bonded_neighbours_Å": {"Sb112": "O123 1.94, O98 1.95, O115 1.98", "O115": "C114 1.44, Sb112 1.98", "H129": "none"}, "bader_charges_e": {"Sb112": 1.97, "O115": -1.2, "H129": 0.01}, "moments_muB": {"cell": 1.0, "H129": 0.88}, "gap_eV": {"r²SCAN+rVV10": 4.14, "HSE06-D3(BJ)": 5.98}, "dipole_e_Å": 0.17}, {"state": "the saddle", "is": "a saddle", "energy_eV": 0.37, "lengths_Å": {"H129–O115": 1.39, "Sb112–O115": 2.11}, "angles_deg": {"Sb112–O115–H129": 132}, "imaginary_wavenumber_per_cm": 1189, "bonded_neighbours_Å": {"Sb112": "O123 1.93, O98 1.96, O115 2.11", "O115": "C114 1.47, Sb112 2.11", "H129": "none"}, "bader_charges_e": {"Sb112": 1.82, "O115": -1.09, "H129": 0.06}, "moments_muB": {"cell": 1.0, "H129": 0.48, "Sb112": 0.21, "O115": 0.12}, "gap_eV": {"r²SCAN+rVV10": 1.75, "HSE06-D3(BJ)": 2.18}, "dipole_e_Å": 0.05}, {"state": "the path's end", "is": "a minimum", "energy_eV": -1.58, "lengths_Å": {"H129–O115": 0.98, "Sb112–O115": 3.83}, "bonded_neighbours_Å": {"Sb112": "O98 1.97, O123 1.98", "O115": "H129 0.98, C114 1.44", "H129": "O115 0.98"}, "bader_charges_e": {"Sb112": 1.3, "O115": -1.18, "H129": 0.61}, "moments_muB": {"cell": 1.0, "Sb112": 0.78}, "gap_eV": {"r²SCAN+rVV10": 1.76, "HSE06-D3(BJ)": 2.34}, "dipole_e_Å": 0.21}, {"state": "the surface after the step", "is": "a minimum", "bonded_neighbours_Å": {"Sb112": "O123 1.95, O98 1.99"}, "bader_charges_e": {"Sb112": 1.29}, "moments_muB": {"cell": 1.0, "Sb112": 0.79}, "gap_eV": {"r²SCAN+rVV10": 1.78, "HSE06-D3(BJ)": 2.35}, "band_edges_from_the_vacuum_eV": {"r²SCAN+rVV10": {"highest_filled": -4.97, "lowest_empty": -3.19}, "HSE06-D3(BJ)": {"highest_filled": -5.38, "lowest_empty": -3.03}}, "dipole_e_Å": 0.01}, {"state": "the leaving gas", "is": "a molecule of C₂H₆O", "lengths_Å": {"H129–O115": 0.96}, "bonded_neighbours_Å": {"O115": "H129 0.96, C114 1.43", "H129": "O115 0.96"}, "bader_charges_e": {"O115": -1.11, "H129": 0.56}, "homo_lumo_gap_eV": {"r²SCAN+rVV10": 6.35, "HSE06-D3(BJ)": 6.97}}]}, "structures": {"about": "Positions in Å of the reacting groups and the atoms that hold them, with the vacuum along +z. The slab is periodic in its plane, so two bonded atoms may be printed a cell apart. The minima and saddles are r²SCAN+rVV10's.", "the path's start": "O98 1.29 11.32 13.81; Sb112 2.10 11.19 15.59; C113 4.03 14.95 15.61; C114 3.55 13.68 16.27; O115 2.45 13.14 15.51; H116 4.36 14.76 14.58; H117 3.24 15.71 15.58; H118 4.88 15.36 16.16; H119 4.36 12.95 16.32; H120 3.21 13.89 17.29; O123 0.39 11.32 16.49; H129 0.80 14.87 17.07", "the saddle": "O98 1.34 11.39 13.77; Sb112 1.94 10.98 15.59; C113 3.90 14.66 15.64; C114 3.45 13.48 16.48; O115 2.11 13.02 16.07; H116 3.93 14.40 14.58; H117 3.22 15.51 15.76; H118 4.90 14.97 15.94; H119 4.14 12.65 16.37; H120 3.38 13.75 17.53; O123 0.14 10.95 16.31; H129 1.28 13.88 16.78"}, "notes_on_the_results": {"doubts": ["Another proposed path, which might be lower, came to nothing in DFT. It reacted in another way first."]}, "run_times": ["search for the lowest product with the learned potential PET-MAD and D3(BJ), 2 runs (129 to 137 atoms): 394 to 1,193 s each on 16 vCPUs (AMD EPYC, Intel Xeon).", "first guesses at the step's saddles with the learned potential PET-MAD and D3(BJ) (137 atoms): 549 s on 16 vCPUs (AMD EPYC).", "relaxations with a learned potential, and not DFT (128 atoms): 48 s on one shared H100.", "checks of the proposed structures with the learned potential PET-MAD and D3(BJ) (137 atoms): 57 s on 8 vCPUs (AMD EPYC).", "r²SCAN+rVV10 relaxation in our DFT code, with the learned potential PET-MAD choosing the steps, 10 runs (112 to 128 atoms): 32 to 349 s each on 16 vCPUs (AMD EPYC, Intel Xeon).", "r²SCAN+rVV10 single point in our DFT code, with a search for lower electronic states, 13 runs (112 to 129 atoms): 43 to 329 s each on 16 vCPUs (AMD EPYC, Intel Xeon, Intel Xeon 6975P-C).", "r²SCAN+rVV10 relaxation of a molecule in our DFT code, with the learned potential PET-MAD choosing the steps (25 atoms): 63 s on 16 vCPUs (Intel Xeon).", "r²SCAN+rVV10 single point of a molecule in our DFT code, with a search for lower electronic states (25 atoms): 55 s on 16 vCPUs (Intel Xeon Platinum 8488C).", "search for the step's paths with the learned potential PET-MAD and D3(BJ) (129 atoms): 3,435 s on 16 vCPUs (AMD EPYC).", "r²SCAN+rVV10 relaxation of a molecule in our DFT code, with the learned potential PET-MAD choosing the steps, 3 runs (1 to 9 atoms): 20 to 39 s each on 8 vCPUs (AMD EPYC, Intel Xeon).", "r²SCAN+rVV10 single point of a molecule in our DFT code, with a search for lower electronic states, 3 runs (1 to 9 atoms): 22 to 40 s each on 8 vCPUs (AMD EPYC, Intel Xeon).", "r²SCAN+rVV10 search for saddles and their ends in our DFT code, with the learned potential PET-MAD choosing the steps, 2 runs (129 atoms): 2,879 to 3,467 s each on 16 vCPUs (AMD EPYC, Intel Xeon).", "rev-vdW-DF2 single point of a molecule in our DFT code, with a search for lower electronic states, 2 runs (1 to 9 atoms): 17 to 24 s each on 8 vCPUs (AMD EPYC, AMD EPYC 9755).", "RPBE single point of a molecule in our DFT code, with a search for lower electronic states, 2 runs (1 to 9 atoms): 9 to 10 s each on 8 vCPUs (AMD EPYC, AMD EPYC 9755).", "HSE06-D3(BJ) single point of a molecule in our DFT code, with a search for lower electronic states, 2 runs (1 to 9 atoms): 9 to 20 s each on 8 vCPUs (AMD EPYC, AMD EPYC 9755).", "ωB97M-V single point of a molecule in our DFT code, with a search for lower electronic states, 2 runs (1 to 9 atoms): 31 to 120 s each on 8 vCPUs (AMD EPYC, Intel Xeon).", "rev-vdW-DF2 single point in our DFT code, with a search for lower electronic states, 3 runs (120 to 128 atoms): 63 to 119 s each on 16 vCPUs (Intel Xeon, Intel Xeon 6975P-C).", "RPBE single point in our DFT code, with a search for lower electronic states, 3 runs (120 to 128 atoms): 28 to 122 s each on 16 vCPUs (AMD EPYC, Intel Xeon).", "HSE06-D3(BJ) single point in our DFT code, with a search for lower electronic states, 3 runs (120 to 128 atoms): 15 to 22 s each on one H100.", "ωB97M-V single point in our DFT code, with a search for lower electronic states (128 atoms): 1,250 s on 16 vCPUs (Intel Xeon).", "ωB97M-V single point in our DFT code, with a search for lower electronic states, 2 runs (120 atoms): 29 s each on one H100.", "r²SCAN+rVV10 force constants by finite differences in our DFT code, 6 runs (120 to 129 atoms): 511 to 3,258 s each on 16 vCPUs (AMD EPYC, Intel Xeon).", "r²SCAN+rVV10 force constants by finite differences in our DFT code, 2 runs (1 to 9 atoms): 34 to 369 s each on 8 vCPUs (AMD EPYC, Intel Xeon).", "rev-vdW-DF2 single points on 4 structures in our DFT code, with a search for lower electronic states (129 atoms): 257 s on 16 vCPUs (AMD EPYC).", "RPBE single points on 4 structures in our DFT code, with a search for lower electronic states (129 atoms): 176 s on 16 vCPUs (AMD EPYC).", "HSE06-D3(BJ) single points on 4 structures in our DFT code, with a search for lower electronic states (129 atoms): 58 s on one H100.", "ωB97M-V single points on 4 structures in our DFT code, with a search for lower electronic states (129 atoms): 117 s on one H100.", "single points of a molecule or a capped cluster in HSE06-D3(BJ), ωB97M-V, r²SCAN+rVV10, in a triple-zeta basis, in our DFT code, 7 runs (1 to 14 atoms): 3 to 120 s each on 8 vCPUs (AMD EPYC, Intel Xeon).", "CCSD(T) of a molecule or a capped cluster in a triple-zeta basis, with MP2 in a quadruple-zeta one, in our DFT code, 4 runs (13 to 14 atoms): 64 to 331 s each on 16 vCPUs (AMD EPYC, Intel Xeon).", "CCSD(T) of a molecule or a capped cluster in a triple-zeta basis, with MP2 in a quadruple-zeta one, in our DFT code, 3 runs (1 to 9 atoms): 2 to 22 s each on 8 vCPUs (AMD EPYC, Intel Xeon)."]}